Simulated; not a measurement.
{"material": "amorphous La₄₉Si₂₃Zr₁₆Sc₁₂ oxide", "nominal_atomic_percent": {"La": 18.18, "O": 62.89, "Sc": 4.45, "Si": 8.53, "Zr": 5.94}, "how_its_cells_were_made": "The learned potential PET-MAD-S 1.6 cooled 6 melts of about 100 atoms (starting temperature 3500 to 4400 K) at 77 to 98 K/ps, with its pressure corrected to DFT's, to 45% of their starting temperature, and then to 300 K in a few ps. VASP, in r²SCAN+rVV10 without spin, then relaxed each glass's atoms and volume at 0 K. Springs kept the hot anions from pairing. So fast a quench leaves more disorder than a real glass has, and the composition may really crystallise or unmix.", "cell": "Number 4 of 6. One cell's values scatter about the glass's.", "atoms_in_the_cell": {"La": 19, "O": 64, "Sc": 5, "Si": 8, "Zr": 6}, "structure": {"method": "A learned potential's quench, last relaxed in r²SCAN+rVV10 by our DFT code.", "cubic_cell_side_angstrom": 11.456, "positions_angstrom": {"La": [[0.27, 4.86, 2.21], [2.83, 0.78, 2.93], [8.98, 3.59, 10.92], [5.05, 1.75, 5.66], [6.54, 6.79, 5.13], [5.91, 10.22, 3.11], [10.88, 1.12, 8.95], [1.46, 8.72, 2.46], [10.59, 1.44, 2.37], [10.44, 8.05, 10.76], [7.07, 0.81, 9.01], [1.57, 3.39, 5.48], [10.9, 7.06, 5.6], [5.4, 4.73, 10.39], [2.45, 9.65, 9.54], [9.27, 3.88, 5.5], [4.01, 4.16, 2.35], [2.05, 2.72, 10.94], [8.24, 10.82, 5.74]], "O": [[8.76, 6.5, 4.42], [0.83, 5.98, 7.47], [5.15, 5.77, 1.01], [3.24, 5.53, 6.15], [2.19, 5.2, 3.71], [10.65, 9.55, 6.34], [0.96, 11.09, 1.97], [3.55, 2.71, 4.19], [0.64, 1.54, 4.29], [0.94, 9.47, 11.44], [5.03, 8.61, 5.71], [7.08, 4.79, 8.55], [7.72, 9.0, 4.63], [4.9, 0.48, 2.01], [7.95, 9.66, 1.92], [6.95, 0.88, 4.29], [6.8, 2.84, 10.77], [2.96, 1.82, 6.76], [6.82, 4.11, 5.98], [8.82, 2.6, 3.64], [10.16, 3.48, 1.32], [9.21, 10.91, 7.97], [9.62, 8.16, 8.35], [10.25, 10.62, 0.78], [3.54, 10.76, 11.29], [9.91, 11.37, 4.19], [0.46, 6.87, 0.86], [3.73, 7.92, 8.17], [9.05, 7.24, 1.19], [11.17, 4.85, 4.57], [9.78, 5.74, 9.83], [2.09, 0.74, 9.06], [6.31, 10.87, 7.16], [5.14, 9.77, 9.55], [4.25, 2.9, 0.34], [4.25, 11.26, 4.67], [3.78, 9.04, 3.1], [2.13, 7.6, 4.88], [2.93, 7.51, 0.89], [10.8, 8.19, 3.52], [7.1, 6.6, 10.4], [11.26, 3.34, 9.81], [11.42, 9.93, 8.98], [2.94, 10.53, 7.16], [5.47, 9.05, 0.67], [3.36, 4.71, 9.16], [6.62, 7.57, 2.61], [8.32, 2.6, 7.63], [0.7, 0.52, 6.93], [4.42, 6.34, 3.86], [5.76, 2.53, 7.9], [11.1, 3.27, 7.04], [1.64, 10.28, 4.33], [8.97, 1.08, 10.39], [8.25, 9.2, 10.75], [9.48, 5.61, 7.15], [1.72, 7.02, 9.96], [0.49, 0.82, 11.15], [2.15, 5.0, 0.4], [6.86, 7.64, 7.46], [7.88, 1.09, 1.74], [6.27, 2.91, 2.61], [1.57, 2.75, 1.82], [6.26, 11.43, 11.17]], "Sc": [[3.34, 9.54, 5.17], [5.86, 1.77, 0.82], [4.65, 7.45, 2.02], [8.35, 10.94, 0.39], [8.19, 6.54, 8.62]], "Si": [[6.97, 3.55, 7.51], [1.89, 6.57, 0.07], [10.22, 9.61, 7.94], [5.05, 10.28, 11.11], [2.27, 0.55, 7.47], [3.0, 6.24, 4.7], [0.36, 10.89, 0.48], [7.46, 1.92, 3.11]], "Zr": [[5.48, 9.03, 7.63], [7.26, 7.87, 0.45], [2.75, 6.2, 8.12], [10.94, 4.8, 8.36], [0.15, 11.18, 5.15], [8.83, 8.1, 3.07]]}}, "density": {"method": "The volume that VASP's r²SCAN+rVV10 gave after the learned potential's quench.", "known_error": "It was 4% from the measured density (root mean square) in 45 oxide glasses and dense films.", "g_per_cm3": 5.15}, "thermal_conductivity": {"method": "Calculated by the harmonic theory of Allen and Feldman, in r²SCAN+rVV10 without spin, by our plane-wave PAW DFT code. That relaxed the cell's atoms again at its volume, to 0.003 eV/Å, and found its force constants by perturbation theory, at 500 eV and Γ. They were interpolated to 4×4×4 wavevectors, with the long-ranged forces of the Born charges. A mode's diffusivity sums its couplings to the others by the heat flux, and we gave that sum's delta function a Gaussian's standard deviation of 0.98 meV, which is four spacings of the lower half of the modes. The modes have Bose–Einstein statistics, and the structure is frozen at every temperature. Anharmonicity, the long free paths of sound waves, any electrons' heat and a film's interfaces are left out.", "known_error": "It usually reads low, and it failed its check on films. For about 55 bulk oxide glasses at room temperature, it gave a median 0.8 of the measured value, and 0.65 to 1.1 for eight in ten. About a quarter of those were measured as diffusivities, which we multiplied by our own heat capacities. For 19 oxide and nitride films the median was 0.8 too, but that range was 0.5 to 1.6, and it predicted the changes between one laboratory's films no better than assuming none. In–Zn and In–Ga–Zn oxides read 0.45 to 0.75, and no oxide of Hf or Zr could be checked. Other temperatures are nearly unchecked, and the cold values can be much lower still, as Si₃N₄'s was at 100 K.", "at_300_k_w_per_m_k": 0.704, "along_x_y_and_z_at_300_k_w_per_m_k": [0.747, 0.649, 0.716], "by_temperature_w_per_m_k": {"100 K": 0.382, "150 K": 0.512, "200 K": 0.601, "250 K": 0.662, "300 K": 0.704, "400 K": 0.755, "500 K": 0.784, "600 K": 0.801}}, "dielectric_response": {"method": "Perturbation theory in r²SCAN+rVV10 by our DFT code, on a shifted 2×2×2 mesh, with the ions' part from the harmonic modes at Γ. One soft mode can dominate that part in a cell.", "known_error": "These weren't themselves checked against measurements. In 356 oxide cells both constants were a median 2% above those of a method in VASP, whose static constant erred by about 25% against measured oxides. That one was 1.6 to 1.8 times too high for five of nine films with much La or Zr, and only 0.4 to 0.6 of the four highest measured constants, those of Nb₂O₅, SrTa₂O₆, LaLuO₃ and a bismuth borate.", "electronic_dielectric_constant": 3.82, "static_dielectric_constant": 18.9, "mean_born_charges_e": {"La": 4.08, "O": -2.34, "Sc": 3.84, "Si": 3.2, "Zr": 4.6}}, "run_times": ["r²SCAN+rVV10 relaxation, perturbation theory with a field and Allen–Feldman sums in our DFT code (102 atoms): 610 s on 16 vCPUs (AMD EPYC)."]}